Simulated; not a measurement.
{"formula": "MnAu4Bi", "space_group": "P4/mmm", "property": "Mössbauer parameters", "of": {"nucleus": "197Au"}, "method": {"name": "r²SCAN", "program": "dft", "known_error": "Those of linear gold(I) were 11 to 38% too small, and those of square-planar gold(III) up to 1.9 mm/s off, most of all where the measured one is near zero. These runs use the DFT code's usual PAW data, as the ground state did."}, "notes": ["The hyperfine field rests on the calculated magnetic order, leaves out its orbital and dipolar parts, which can be as large, and isn't given as a value. It has hardly been tested at this nucleus, and may be several times off.", "Spin–orbit coupling is left out, which can move the gradients at and beside Au and Bi. In our tests it moved some heavy elements' by next to nothing, and Bi's in Bi₂Se₃ by over half.", "The gradients are those of the magnetic state, whose order, uneven filling of the orbitals or slight distortion can give a site a gradient or an asymmetry that the structure's symmetry forbids.", "The remaining notes are on the crystal's structure and ground state.", "r²SCAN can give a metal moments that are too large, or that the real one lacks, and can choose the wrong order."], "caution": "The crystal's structure or ground state is in some doubt; see the notes after the results.", "structure": {"cell": {"a": 3.487, "c": 9.508}, "sites": [["Mn", "1a", 0, 0, 0], ["Au", "2g", 0, 0, 0.2997], ["Au", "2h", 0.5, 0.5, 0.146], ["Bi", "1d", 0.5, 0.5, 0.5]], "relaxed_in": "r²SCAN", "starting_structure": "a calculated one from the Alexandria database"}, "values": {"sites": {"Au1": {"isomer_shift_mm_per_s": null, "quadrupole_splitting_mm_per_s": 0.07, "Vzz_1e21_V_per_m2": 0.69, "asymmetry": 0, "Vzz_axis": "along c (towards a neighbouring Mn)", "contact_hyperfine_field_T": null}, "Au2": {"isomer_shift_mm_per_s": null, "quadrupole_splitting_mm_per_s": -0.7, "Vzz_1e21_V_per_m2": -6.58, "asymmetry": 0, "Vzz_axis": "along c (towards a neighbouring Au)", "contact_hyperfine_field_T": null}}}, "ground_state": {"method": "r²SCAN", "program": "dft", "energy_above_hull_meV_per_atom": 83, "magnetic_order": "ferromagnetic", "kind_of_order_is_decided_in_this_method": false}, "notes_on_the_results": {"notes": ["The parameters are for atoms at rest. Velocities are for the γ ray of 77.3 keV. The splitting has the sign of eQVzz, for the ground level's tabulated quadrupole moment Q of +547 mb (Stone, IAEA, INDC(NDS)-0833, 2021). A site's number counts its element's sites in the structure's order.", "At Au1 the isomer shift comes out as +1.55 mm/s.", "At Au1 the calculation gives a contact hyperfine field of −55.2 T, counted as positive along the crystal's net spin moment.", "At Au2 the isomer shift comes out as +1.69 mm/s.", "At Au2 the calculation gives a contact hyperfine field of −150.6 T, counted as positive along the crystal's net spin moment.", "By Löwdin's projections in the DFT code, Au1's d orbitals hold 9.74 electrons, and dxy + dx²−y² − (dxz + dyz)/2 − dz² is +0.02, with z along the axis of Vzz; Au2's d orbitals hold 9.74 electrons, and dxy + dx²−y² − (dxz + dyz)/2 − dz² is +0.01, with z along the axis of Vzz. These counts move charge from anions to cations, so they compare only between sites with like neighbours, and to about 0.03 electron. A positive imbalance makes Vzz more positive, but uneven p orbitals, which aren't counted, often outweigh it.", "The isomer shift is against a source in Pt, from the density at the nucleus by a straight line that is fitted to the measured shifts of 12 sites. It misses those by nearly a fifth of their range, so the shift isn't given as a value.", "The remaining notes are on the crystal's structure and ground state.", "The magnetic order is undecided, since the lowest states are too close to rank with confidence."]}, "run_times": {"this_property": ["r²SCAN single point with electric field gradients (6 atoms, 3,468 k-points, spin-polarised): 57 s on 16 vCPUs (Intel Xeon).", "r²SCAN single point with electric field gradients on a coarser k-mesh as a check (6 atoms, 1,620 k-points, spin-polarised): 80 s on 4 vCPUs (Intel Xeon).", "r²SCAN single point (6 atoms, 784 k-points, spin-polarised): 73 s on 4 vCPUs (AMD EPYC).", "Together these used 25 vCPU-minutes."]}}